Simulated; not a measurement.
{"formula": "La2Ir3GaGe4", "space_group": "P-4m2", "property": "orbital make-up of the electronic states", "method": {"name": "r²SCAN, with Löwdin's projections of the states", "program": "our DFT code", "known_error": "In our tests on 61 crystals, our DFT code and VASP agreed within 0.05 eV on a centre and 1 point on a share nine times in ten, but another choice of orbitals often changes a share by 10 to 60% of itself, and typically moves a centre by 0.1 eV, or by 0.3 for an early metal's d and 0.7 for a metal's p."}, "notes": ["Our DFT code projects the states on free atoms' orbitals, made orthogonal by Löwdin's method, and our own script averages over energy, so counts and shares are approximate.", "A shell's centre is the mean energy of the middle 80% of its filled states, over all its element's atoms, and its marks are the means around their 10% and 90% points. Its count includes its share of the bonds, so a formally empty shell has one too.", "Energies are from the Fermi level, and states are counted down to −12 eV, or −17 for La 5d, Ga 4s, Ga 4p, Ge 4s and Ge 4p. A shell may have gaps between its marks, so its centre is a mean and needn't be a level. Weight in a distant band can pull a mark far out, and the centre too.", "Densities of states are of both spins, and are converged to about 5%, except beside narrow peaks and in dips. Those at the Fermi level are averaged over about 0.1 eV, so beside a steep edge they take in its tail.", "The rest of the states lies in shells that aren't named, such as most elements' outer s, or in no orbital, as between the atoms. Most metals' empty p shells aren't projected on, so their neighbours' counts and shares take in part of that weight.", "The d shell of La is wide enough to take in part of the neighbours' states, so its weight in the filled states and at the Fermi level can be too high.", "The f shell of La is empty in the free atom, so its count is mixed in from other states, and its weight in the filled states and at the Fermi level depends much on the projection.", "These states are calculated without spin–orbit coupling, which would split Ir 5d."], "structure": {"cell": {"a": 4.342, "c": 10.156}, "sites": [["La", "2g", 0, 0.5, 0.2546], ["Ir", "1a", 0, 0, 0], ["Ir", "2g", 0, 0.5, 0.6202], ["Ga", "1b", 0.5, 0.5, 0], ["Ge", "1c", 0.5, 0.5, 0.5], ["Ge", "1d", 0, 0, 0.5], ["Ge", "2g", 0, 0.5, 0.8605]], "relaxed_in": "r²SCAN", "starting_structure": "a calculated one from the Alexandria database"}, "values": {"filled_shells": {"La 5d": {"electrons_per_atom": 2.1, "centre_eV": -2.7, "lower_mark_eV": -8.3, "upper_mark_eV": -0.3}, "La 4f": {"electrons_per_atom": 0.2, "centre_eV": -1.77, "lower_mark_eV": -5.2, "upper_mark_eV": -0.2}, "Ir 5d": {"electrons_per_atom": 8.1, "centre_eV": -2.68, "lower_mark_eV": -5.0, "upper_mark_eV": -0.9}, "Ga 4s": {"electrons_per_atom": 1.1, "centre_eV": -7.05, "lower_mark_eV": -10.7, "upper_mark_eV": -1.6}, "Ga 4p": {"electrons_per_atom": 2.1, "centre_eV": -4.4, "lower_mark_eV": -10.1, "upper_mark_eV": -0.8}, "Ge 4s": {"electrons_per_atom": 1.3, "centre_eV": -9.19, "lower_mark_eV": -10.9, "upper_mark_eV": -3.9}, "Ge 4p": {"electrons_per_atom": 2.7, "centre_eV": -3.72, "lower_mark_eV": -7.3, "upper_mark_eV": -0.7}}, "states_at_the_fermi_level_per_eV_per_atom": 0.57, "mean_states_per_eV_per_atom_in_ranges_from_the_fermi_level": {"−1.5 to 0 eV": 0.66, "−0.3 to 0 eV": 0.63, "0 to 0.3 eV": 0.45, "0 to 1.5 eV": 0.36}, "shares_at_the_fermi_level_percent": {"Ir 5d": 30, "Ge 4p": 25, "La 5d": 24, "Ga 4p": 5, "La 4f": 4, "Ge 4s": 3, "Ga 4s": 2, "the rest": 7}, "states_at_the_fermi_level_per_eV_per_atom_of_its_element": {"La 5d": 0.69, "La 4f": 0.11, "Ir 5d": 0.57, "Ga 4s": 0.086, "Ga 4p": 0.29, "Ge 4s": 0.044, "Ge 4p": 0.36}}, "ground_state": {"method": "r²SCAN", "program": "our DFT code", "energy_above_hull_meV_per_atom": 79, "magnetic_order": "none"}, "notes_on_the_results": {"notes": ["Within 1.5 eV of the Fermi level the density of states, per eV and atom and averaged over about 0.1 eV, is highest (0.77) at −0.50 eV. It stays above half of that from −2.68 to +0.23 eV, which reaches beyond those 1.5 eV. Within 1.5 eV of the Fermi level it is lowest (0.25) at the upper end of that range."]}, "run_times": {"this_property": ["Our DFT code, r²SCAN single point with density of states (10 atoms, 256 k-points, 1,575-point k-mesh for the density of states): 32 s on 16 vCPUs (AMD EPYC)."]}}